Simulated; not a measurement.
{"formula": "Ta2NbO6", "space_group": "P4_2/mnm", "property": "refractive index and optical absorption", "method": {"name": "r²SCAN by independent particles, moved to HSE06's gap, without excitons, local fields, phonons or spin–orbit coupling", "program": "dft", "known_error": "We have no test on magnets, and in our tests on 54 other crystals with direct gaps over 1.2 eV, it missed the refractive index measured below the gap by 3% on average."}, "notes": ["Spin–orbit coupling, which is left out, may change the gap and this spectrum.", "The onsets share the error of HSE06's gap. In our one test on a magnet of a 4d or 5d metal HSE06's gap was about 2 eV wider than the measured one, and in 44 magnetic insulators of 3d metals it missed by 0.7 eV on average.", "The remaining notes are on the crystal's structure and ground state.", "r²SCAN can choose the wrong magnetic order, or give one to a crystal that really has none."], "caution": "Some of these results are doubtful; see the notes after them.", "structure": {"cell": {"a": 4.956, "c": 8.684}, "sites": [["Ta", "4e", 0, 0, 0.3201], ["Nb", "2a", 0, 0, 0], ["O", "4f", 0.3062, 0.3062, 0], ["O", "8j", 0.2822, 0.2822, 0.3296]], "relaxed_in": "r²SCAN", "starting_structure": "a guess, made by putting other elements into another crystal's structure, and relaxing or resizing it with learned potentials"}, "values": {"refractive_index_at_long_wavelengths": 3.66, "electronic_permittivity": 13.6, "refractive_index_at_589_nm": 2.93, "refractive_index_at_589_nm_by_polarisation": {"across c": 1.45, "along c": 5.89}, "birefringence_at_long_wavelengths": 0.937, "birefringence_at_589_nm": 4.447, "abbe_number": null, "onset_of_direct_absorption_at_1_per_μm_eV": 1.09, "onset_above_band_gap_eV": 0.01, "onset_of_direct_absorption_at_10_per_μm_eV": 1.19, "direct_absorption_at_589_nm_per_μm": 12, "efficiency_of_an_ideal_solar_cell_0.5_μm_thick_by_direct_absorption_percent": 32.3}, "ground_state": {"method": "r²SCAN", "program": "dft", "energy_above_hull_meV_per_atom": 67, "magnetic_order": "antiferromagnetic"}, "notes_on_the_results": {"notes": ["Every transition is moved up by 0.66 eV, which makes the least direct gap 1.08 eV, as in HSE06. That is also its band gap.", "The transition across r²SCAN's least direct gap is forbidden or nearly so: its Kane energy 2|p|²/m is under 0.01 eV. The first transition at that point whose mean Kane energy is 1 eV or more lies 1.79 eV higher.", "The polarisations' onsets lie close together: their spread, from where one reaches 1 per μm to where all do, is 0.04 eV.", "Up to 8 eV, the mean ε₂, smoothed, has peaks of 30 at 1.4 eV, 13 at 2.5 eV and 5.7 at 6.6 eV.", "Light of 589 nm lies above the direct gap, so the index there is the real part of a complex one, which we haven't tested and which can change fast with the wavelength. The mean index rises by 1.1179 from 656 to 486 nm, for an Abbe number of 1.8, which doesn't count, since the crystal absorbs at or near those wavelengths.", "The mean indices, the absorption, its onsets and the efficiency are from n and k averaged over the three principal polarisations, whose permittivities are the eigenvalues of the complex tensor. The electronic permittivity is the mean of those eigenvalues in the static limit, and so needn't be the mean index squared. At 589 nm the three polarisations have indices of 1.44, 1.46 and 5.89, and coefficients 4πk/λ of 9.7, 9.2 and 18 per μm. Where the polarisations differ much, a real film or powder can be far from their mean, depending on its grains' size and orientation.", "Sunlight (AM1.5G) offers 44.5 mA/cm² above the band gap of 1.08 eV, of which a film 500 nm thick on a mirror, with no reflection at its front, absorbs 44.3. With only the radiative loss of a perfect absorber with that gap, a film's efficiency would be 32.3%. That is as uncertain as the absorption near the edge.", "The shift exceeds the gap that it corrects, so the strength of the absorption near the edge is uncertain. Where that absorption is strong, the index is uncertain too, even at long wavelengths. In a magnet one shift for all transitions is crude, and those within an ion's own shell, which colour many such crystals, are missing. Its magnetic order, with its orbitals, has less symmetry than the given structure, and so adds to any difference between polarisations. Domains, or warmth, would average that part out.", "The order of its spins splits polarisations that the given structure makes alike, so the spread of the onsets is unsure, and the birefringence may owe something to that order.", "HSE06 can hold up moments and open a false gap in a compound of a 4d or 5d metal that is really a metal, as many ruthenates and molybdates are.", "The remaining notes are on the crystal's structure and ground state.", "Without a U, the gap in r²SCAN of a compound with moments on an open d shell can be several times too narrow."]}, "run_times": {"this_property": ["HSE06 single point with band energies (36 atoms, 45 k-points, bands at 10 k-points, spin-polarised): 3.7 min on 32 vCPUs (AMD EPYC).", "r²SCAN single point with independent-particle optics, 2 runs (36 atoms, 216 k-points, spin-polarised): 4.6 min (1 k-point for the optics, 101 empty bands) and 1.8 h (157 empty bands) on 16 vCPUs (AMD EPYC).", "Together these used 32 vCPU-hours."]}}